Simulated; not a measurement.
{"formula": "Cu2Al2Se3S", "space_group": "C2", "property": "point defect", "of": {"defect": "N on S's site"}, "method": {"name": "HSE06 supercell at one k-point, with the atoms held where r²SCAN left them after a search in PBEsol, and corrected for its size", "program": "VASP 6.6.1, with our DFT code for the band gap and the permittivities, and pydefect 0.10.1 for the correction", "known_error": "Only two deep acceptors' levels were checked, which were 0.06 and 0.13 eV deeper than measured; it binds localised holes less deeply than our study in r²SCAN, by up to 2 eV in the widest gaps."}, "notes": ["Charges from +1 to −1 were calculated, in a supercell of 48 atoms whose images lie 10.3 Å apart. There, at one mean-value k-point, away from Γ, VASP relaxed six defect structures with PBEsol, and then, with r²SCAN, the best at each charge that the defect held. A relaxation stops, often at its first step in the second functional, once it is predicted to gain under 4 meV more in the first or 8 meV in the second, and that gain is counted. One that runs out of steps may have up to 50 meV left. The size correction (after Kumagai and Oba) uses a static permittivity of 8.5 to 8.9 by axis.", "Only the nearest neighbours are listed, so longer bonds may be left out.", "The remaining notes are on the crystal's structure and ground state.", "r²SCAN puts Cu's and Ag's filled d levels too high, so such a compound's gap is typically 0.6 to 1.1 eV too narrow, and can close."], "caution": "Some of these results are doubtful; see the notes after them.", "values": {"host_band_gap_eV": 2.46, "stable_charges": [0, -1], "further_charges_may_be_stable": true, "transition_levels": [{"charges": "0/-1", "above_valence_band_eV": 0.39, "below_conduction_band_eV": 2.07}]}, "structure": {"cell": {"a": 12.183, "b": 5.52, "c": 5.516, "beta": 116.53}, "sites": [["Cu", "4c", 0.1179, 0, 0.8519], ["Al", "4c", 0.1227, 0.4793, 0.3787], ["Se", "2a", 0, 0.7332, 0], ["Se", "4c", 0.2502, 0.7341, 0.7502], ["S", "2b", 0, 0.2471, 0.5]], "relaxed_in": "r²SCAN", "starting_structure": "a calculated one from the Open Quantum Materials Database"}, "ground_state": {"method": "r²SCAN", "program": "our DFT code", "energy_above_hull_meV_per_atom": 4, "magnetic_order": "none"}, "notes_on_the_results": {"notes": ["VASP then ran HSE06 on three of the defect's structures and on the perfect cell, with the atoms held. Those are the states that were stable in r²SCAN or might become so, and the hybrid hasn't tested any other charge. The valence-band top is the perfect cell's highest level, moved by r²SCAN's step from its k-point to the true top, and the gap of 2.5 eV is HSE06's by our DFT code.", "As the Fermi level rises through the gap, the defect's charge goes from 0 to −1. (0/−1) lies 0.39 eV above the valence-band top and 2.07 eV below the conduction-band bottom. No positive state was found to be stable in the gap (but no starting structure put a second hole into the first one's distortion).", "Counting from the valence-band top, the study from r²SCAN's energies, in the same gap, has (0/−1) at 0.56 eV. That study's energy at a charge of 0 isn't plain r²SCAN's, whose self-interaction tends to spread a carrier. The trapped hole's energy is taken from its orbital, as calculated in the same structure without that carrier.", "At a charge of −1, it has 2 Al at 1.82 Å and 2 Cu at 1.99 Å, where S had 2 Cu at 2.28 Å and 2 Al at 2.28 Å, and lies 0.3 Å off the site. At a charge of 0, with one unpaired electron and 74% of the atoms' spin on two Cu and one N, it has 2 Al at 1.85 Å and 2 Cu at 1.97 Å, where S had 2 Cu at 2.28 Å and 2 Al at 2.28 Å, and lies 0.3 Å off the site.", "With self-interaction taken out, the study in r²SCAN traps a hole 0.56 eV from the valence-band top, at a charge of 0. Methods can differ by half an eV or more on such a carrier, even on one structure.", "At a charge of +1 at least one starting structure didn't settle, or rearranged the whole cell, and is left out.", "HSE06 often makes so wide a gap too narrow, by a few tenths of an eV or, in the widest, by over 2 eV, so levels may lie further from one edge or both than is given, and one just inside the true gap may be missed."]}, "run_times": {"this_property": ["Our DFT code, r²SCAN single point (8 atoms, 60 k-points): 9 s on 4 vCPUs (Intel Xeon).", "Our DFT code, HSE06 single point with band energies (8 atoms, 60 k-points, bands at 2 k-points): 64 s on 16 vCPUs (AMD EPYC).", "Our DFT code, r²SCAN single point with band energies (8 atoms, 135 k-points, bands at 4 k-points): 18 s on 4 vCPUs (Intel Xeon 6975P-C).", "Our DFT code, r²SCAN DFPT Γ-point phonons, permittivity and Born charges with their ground state (8 atoms, 96 k-points, further k-points of its own for the field's response): 1.9 min on 4 vCPUs (AMD EPYC 9R45).", "pydefect, finite-size charge corrections, 12 runs: 2 to 3 s each on 4 vCPUs (AMD EPYC), summing to 25 s.", "Its runs, timed or not, include those on the perfect crystal, and the semilocal search for the defect's structures."]}}